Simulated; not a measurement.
{"formula": "BaLa4Mg5", "space_group": "P4/mmm", "property": "magnetic moments under pressure", "method": {"name": "r²SCAN, from cells of slightly less and more volume with the shape and atoms relaxed, at 0 K", "program": "dft", "known_error": "In our tests of r²SCAN on three strongly magnetic metals, the net moment's fall with pressure was within 12% of the measured one in two of them, but three times too small in YFe₂, and in 29 crystals whose d ln m/d ln V was 1 or more, another meta-GGA found no magnetic order in half, and typically differed by a factor of two in the rest."}, "caution": "The crystal's structure or ground state is in some doubt; see the notes after the results.", "values": {"log_moment_slope_with_log_volume": 9.14, "hydrostatic_bulk_modulus_GPa": 28.7}, "structure": {"cell": {"a": 4.031, "c": 20.526}, "sites": [["Ba", "1a", 0, 0, 0], ["La", "2g", 0, 0, 0.215], ["La", "2g", 0, 0, 0.4043], ["Mg", "1d", 0.5, 0.5, 0.5], ["Mg", "2h", 0.5, 0.5, 0.1204], ["Mg", "2h", 0.5, 0.5, 0.309]], "relaxed_in": "r²SCAN", "starting_structure": "a calculated one from the Alexandria database"}, "ground_state": {"method": "r²SCAN", "program": "dft", "energy_above_hull_meV_per_atom": 16, "magnetic_order": "ferrimagnetic", "kind_of_order_is_decided_in_this_method": false}, "notes_on_the_results": {"notes": ["With 2% less and more volume (steps of 0.02 in ln V), and the shape and atoms relaxed, in the same magnetic order, the pressure changes by +0.59 and −0.55 GPa, which is a bulk modulus of 28.7 GPa. Each 1% of volume changes a by 0.31% and c by 0.38%.", "The integral of the spin density's size, which is 0.10 μB per atom, changes by −18.55% when squeezed and by +17.99% when stretched, so d ln m/d ln V is 9.14. The net moment changes by +0.052 and −0.044 μB per formula unit.", "The remaining notes are on the crystal's structure and ground state.", "The magnetic order is undecided, since the lowest states are too close to rank with confidence. DFT often gives a metal weak moments that the real one lacks, so this one's may not be real."]}, "run_times": {"this_property": ["r²SCAN relaxation in a fixed cell, 7 runs (10 atoms, 288 k-points, spin-polarised): from 34 s (2 steps) to 65 s (3 steps) on 16 vCPUs (AMD EPYC), summing to 5.5 min."]}}